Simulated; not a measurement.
{"formula": "Na2Ag2TiS4", "space_group": "I-42m", "property": "orbital make-up of the electronic states", "method": {"name": "r²SCAN+rVV10, with Löwdin's projections of the states", "program": "our DFT code", "known_error": "In our tests on 61 crystals, our DFT code and VASP agreed within 0.05 eV on a centre and 1 point on a share nine times in ten, but another choice of orbitals often changes a share by 10 to 60% of itself, and typically moves a centre by 0.1 eV, or by 0.3 for an early metal's d and 0.7 for a metal's p."}, "notes": ["Our DFT code projects the states on free atoms' orbitals, made orthogonal by Löwdin's method, and our own script averages over energy, so counts and shares are approximate.", "A shell's centre is the mean energy of the middle 80% of its filled states, over all its element's atoms, and its marks are the means around their 10% and 90% points. Its count includes its share of the bonds, so a formally empty shell has one too.", "Energies are from the valence-band top, and states are counted down to −12 eV, or −17 for Ti 3d and S 3p. A shell may have gaps between its marks, so its centre is a mean and needn't be a level. Weight in a distant band can pull a mark far out, and the centre too.", "The shares of the highest filled and the lowest empty state are means over any states that are degenerate with them. Those within 0.3 eV can differ, since a flatter band nearby can outweigh that state.", "The rest of the states lies in shells that aren't named, such as most elements' outer s, or in no orbital, as between the atoms. Most metals' empty p shells aren't projected on, so their neighbours' counts and shares take in part of that weight.", "The remaining notes are on the crystal's structure and ground state.", "r²SCAN+rVV10 puts Cu's and Ag's filled d levels too high, so such a compound's gap is typically 0.6 to 1.1 eV too narrow, and can close."], "values": {"filled_shells": {"Ag 4d": {"electrons_per_atom": 9.8, "centre_eV": -3.59, "lower_mark_eV": -4.7, "upper_mark_eV": -1.6}, "Ti 3d": {"electrons_per_atom": 2.8, "centre_eV": -2.83, "lower_mark_eV": null, "upper_mark_eV": -1.6}, "S 3p": {"electrons_per_atom": 4.9, "centre_eV": -2.78, "lower_mark_eV": -4.6, "upper_mark_eV": -0.8}}, "shares_within_0.3_eV_of_the_valence_band_top_percent": {"S 3p": 69, "Ag 4d": 27, "the rest": 3}, "shares_within_0.3_eV_of_the_conduction_band_bottom_percent": {"Ti 3d": 71, "S 3p": 17, "Ag 4d": 2, "the rest": 10}, "shares_of_the_highest_filled_state_percent": {"S 3p": 71, "Ag 4d": 27, "the rest": 2}, "shares_of_the_lowest_empty_state_percent": {"Ti 3d": 73, "S 3p": 6, "Ag 4d": 3, "the rest": 18}}, "structure": {"cell": {"a": 6.046, "c": 11.919}, "sites": [["Na", "4e", 0, 0, 0.2925], ["Ag", "4c", 0, 0.5, 0], ["Ti", "2a", 0, 0, 0], ["S", "8i", 0.2131, 0.2131, 0.1148]], "relaxed_in": "r²SCAN+rVV10", "starting_structure": "a calculated one, made by putting other elements into a structure from the Materials Project or the Crystallography Open Database and relaxing it with the learned potential PET-OMat"}, "ground_state": {"method": "r²SCAN+rVV10", "program": "our DFT code", "energy_above_hull_meV_per_atom": 27, "magnetic_order": "none"}, "notes_on_the_results": {"notes": ["Part of Ti 3d lies far down, among the s bands, which pull its lower mark down to −7.2 eV, so that isn't given as a value."]}, "run_times": {"this_property": ["Our DFT code, r²SCAN+rVV10 single point with density of states (9 atoms, 5×5×5 k-mesh, 11×11×11 k-mesh for the density of states): 34 s on 16 vCPUs (Intel Xeon)."]}}